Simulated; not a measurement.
{"formula": "Cu2HgSnTe2S2", "space_group": "C2", "property": "optical response and colour of a metal", "method": {"name": "r²SCAN+rVV10", "program": "dft", "known_error": "In our tests on 21 metals, its reflectance near 633 nm missed the measured one by 4 percentage points in the median, but by 19 to 28 in copper, TiN and AuAl₂, and in an earlier test by 38 in VN."}, "notes": ["The spectrum is that of independent particles, without local fields or spin–orbit coupling. The free electrons' damping isn't calculated, but taken as 0.1 eV. The transitions between bands are smeared by 0.1 eV, and their lifetimes, which would smooth peaks and dips, are left out.", "A reflectance is a flat surface's at normal incidence, and the colour is that of its mirror reflection in daylight. They and ε are means over polarisations. The film is free-standing and has that mean ε, and the sunlight is AM1.5G. The sphere is far smaller than the wavelength, and a value for a range is a mean over photon energy. The dip is the lowest clear local minimum from 390 to 750 nm, and its place is only rough.", "r²SCAN+rVV10 puts the filled d bands of Cu too high, so any transitions from them begin too low, in a true metal by some tenths of an eV.", "The remaining notes are on the crystal's structure and ground state.", "r²SCAN+rVV10 puts Cu's and Ag's filled d levels too high, so such a compound's gap is typically 0.6 to 1.1 eV too narrow, and can close."], "caution": "Some of these results are doubtful; see the notes after them.", "values": {"unscreened_plasma_energy_of_free_electrons_eV": null, "polarisation_of_plasmon_and_onset": "none, as they are those of the mean ε", "lowest_plasmon_eV": null, "interband_onset_eV": null, "reflectance_percent": {"450 nm": 30, "550 nm": 31, "633 nm": 32, "650 nm": 33}, "permittivity_at_633_nm": {"ε1": 8.3, "ε2": 7.2}, "dip_in_reflectance": {"wavelength_nm": 450, "reflectance_percent": 30}, "interband_ε2": {"0.5 eV": 3.9, "0.75 eV": 4.4, "1 eV": 5.0, "1.25 eV": 7.9, "1.5 eV": 10, "2 eV": 7.2, "3 eV": 7.1, "5 eV": 8.8}, "colour_CIELAB": {"L*": 63, "a*": 0, "b*": 1, "C*": 1}, "sunlight_absorbed_by_an_opaque_piece_percent": 66, "daylight_through_a_10_nm_film_percent": 48, "width_of_hyperbolic_range_eV": 0.0, "absorption_of_a_small_sphere_in_water_um2_per_um3": {"400 to 700 nm": 9.9, "700 to 1350 nm": 3.8}, "mean_interband_ε2_from_800_to_2500_nm": 6.3}, "structure": {"cell": {"a": 12.928, "b": 5.87, "c": 5.886, "beta": 116}, "sites": [["Cu", "4c", 0.2498, 0, 0.3033], ["Hg", "2a", 0, 0.4863, 0], ["Sn", "2b", 0, 0.0386, 0.5], ["Te", "4c", 0.1473, 0.763, 0.8891], ["S", "4c", 0.1383, 0.251, 0.3928]], "relaxed_in": "r²SCAN+rVV10", "starting_structure": "a calculated one from the Open Quantum Materials Database"}, "ground_state": {"method": "r²SCAN+rVV10", "program": "dft", "energy_above_hull_meV_per_atom": 53, "magnetic_order": "none"}, "notes_on_the_results": {"notes": ["In this method it is a semimetal, whose few free carriers depend on how the Fermi level is smeared. Their plasma energy comes out under 0.1 eV, which is too rough to count as a value, and the plasmon gets none either.", "Up to 8 eV, the mean ε₂ of the transitions between bands has local peaks of 10 at 1.5 eV and 11 at 3.6 eV. It is already over 1 at 0.3 eV, the lowest energy that is looked at, so no onset is given.", "At 633 nm, depending on the polarisation, the reflectance runs from 31 to 34%, a contrast of 4 points by the unrounded values.", "The absorption of a small sphere of it in water has no strong, clear peak between 0.5 and 5 eV, but rises to 41 μm² per μm³ by 5 eV. The sphere's plasmon needs ε₁ near −3.5 and a small ε₂.", "From 6.09 eV to 6.81 eV, ε₁ is negative for one polarisation and positive for another, and that is the widest of several such stretches. But to count as hyperbolic it has to be larger in size than ε₂ in both, and no such range is 0.05 eV wide. Within that stretch it comes nearest at 6.44 eV, where ε is −0.93 + 7.1i at 57° from c and 0.86 + 6.7i at 31° from a."]}, "run_times": {"this_property": ["r²SCAN+rVV10 single point with independent-particle optics (8 atoms, 336 k-points, 56 empty bands): 9.8 min on 16 vCPUs (AMD EPYC)."]}}